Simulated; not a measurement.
{"material": "amorphous Hf₅₁Y₂₈Al₂₁ oxynitride with 47% N", "family": "amorphous high-κ oxides", "design": {"base": "Hf", "second": "Y", "second_percent": 28, "third": "Al", "third_percent": 21, "fourth": null, "fourth_percent": 0, "nitrogen": 47}, "nominal_atomic_percent": {"Al": 8.67, "Hf": 21.07, "N": 27.59, "O": 31.11, "Y": 11.57}, "method": "One cell of this glass, which learned potentials quenched from the melt and DFT then relaxed. One cell's values scatter about the glass's. Springs kept the hot anions from pairing. So fast a quench leaves more disorder than a real glass has, and the composition may really crystallise or unmix. VASP then calculated the cells in r²SCAN+rVV10 at one k-point, without spin. A cell counts as relaxed if no force is over 0.15 eV/Å. A learned potential proposes how the ions follow a strain or a field, and directions in which it slides are pinned. That can leave one cell's modulus a fifth too high. The moduli are Voigt's averages, an upper bound. Neighbours are counted within 1.32 times the cation's usual distance to its three nearest anions, and their means are over the cations. The mean bond length averages each kind of bond's median. The formation energy is from the elements' crystals and molecules, whose runs had their own cutoff and k-meshes, with no correction. The electrons' responses are plain r²SCAN's. The spectrum is of independent electrons on a finer mesh, with the empty bands raised by HSE06's shift. Tauc's line is fitted where α is 30,000 to 200,000 per cm, and no gap is given where it ends well below the cells' lowest transitions. The index is at 633 nm, from ε∞ in a finite field, with that spectrum's dispersion.", "check_against_measurements": {"summary": "Against measurements on dense films and bulk glasses of oxides and oxynitrides, this method's mean error, and its root-mean-square error in a change, were: density 1% low and 5% (45 cases); Young's modulus 18% low and 21% (29 cases); index 1% high and 3% (34 cases); dielectric constant κ 3% low and 37% (76 cases); Tauc gap 13% low and 23% (31 cases, and 1 with no value). Over amorphous materials of all sorts, they were 1% high and 2% for 50 bond lengths, and 1% high and 13% for 53 coordination numbers. No formation energy or thermal conductivity was compared.", "properties": {"density": {"bar": "met", "least_change_taken_as_resolved": "12%"}, "Young's modulus": {"bar": "missed, with an error in a change of 21% (23% among films), against a bar of 11% and 64% for predicting no change", "least_change_taken_as_resolved": "26%"}, "refractive index": {"bar": "missed, with an error in a change of 4.1% among films, against a bar of 3.5% and 19% for predicting no change", "least_change_taken_as_resolved": "7%"}, "dielectric constant κ": {"bar": "missed, with an error in a change of 37% (45% among films), against a bar of 15% and 90% for predicting no change", "least_change_taken_as_resolved": "57%"}, "Tauc gap": {"bar": "missed, with an error in a change of 23%, against a bar of 9% and 39% for predicting no change", "least_change_taken_as_resolved": "26%"}, "mean bond length": {"bar": "missed, with an error in a change of 2.7% among films, against a bar of 2% and 22% for predicting no change", "least_change_taken_as_resolved": "4%"}, "mean coordination number": {"bar": "missed, with an error in a change of 13% (15% among films), against a bar of 10% and 69% for predicting no change", "least_change_taken_as_resolved": "17%"}}}, "atoms_in_the_cell": {"Al": 9, "Hf": 20, "N": 27, "O": 31, "Y": 12}, "density_g_per_cm3": 7.028, "youngs_modulus_gpa": 111.025, "mean_coordination": 5.244, "mean_bond_length_angstrom": 2.123, "formation_energy_ev_per_atom": -2.666, "static_dielectric_constant": 17.937, "refractive_index": 2.24, "tauc_gap_ev": 3.785, "bulk_modulus_gpa": 93.467, "shear_modulus_gpa": 42.635, "electronic_dielectric_constant": 4.758, "hse06_gap_between_levels_at_gamma_ev": 3.66, "failures": [], "structure_from_the_learned_potential": {"cubic_cell_side_angstrom": 11.105, "positions_angstrom": {"Al": [[8.232, 0.769, 3.873], [8.455, 6.288, 0.356], [5.645, 8.909, 4.058], [1.716, 7.718, 3.661], [7.194, 3.209, 2.077], [4.053, 7.499, 5.754], [5.894, 4.33, 10.65], [7.209, 6.902, 9.257], [3.043, 3.639, 9.992]], "Hf": [[5.768, 0.033, 2.205], [3.203, 0.479, 10.397], [3.005, 8.919, 1.484], [0.18, 1.871, 10.249], [5.849, 7.818, 0.675], [11.093, 3.677, 7.622], [5.538, 2.372, 5.026], [8.383, 9.282, 2.348], [3.119, 5.775, 1.091], [1.962, 4.698, 4.443], [5.595, 1.562, 8.559], [2.337, 6.121, 8.545], [11.073, 5.54, 10.371], [4.876, 5.352, 3.765], [5.298, 4.959, 7.403], [7.56, 7.032, 5.817], [8.588, 1.177, 7.028], [0.803, 10.902, 7.678], [3.204, 2.288, 2.231], [0.446, 1.656, 4.95]], "N": [[1.972, 5.156, 10.537], [9.911, 9.634, 0.94], [9.188, 3.079, 7.19], [7.651, 1.191, 8.859], [6.725, 5.955, 10.797], [4.879, 1.484, 6.701], [3.05, 4.352, 2.677], [1.519, 1.611, 3.156], [10.466, 3.663, 9.722], [2.852, 6.585, 4.65], [10.164, 1.506, 0.792], [3.883, 7.117, 7.541], [10.593, 0.029, 9.383], [6.008, 3.678, 8.866], [0.468, 5.613, 7.812], [3.913, 7.935, 10.964], [6.926, 10.268, 3.716], [7.482, 1.591, 5.364], [4.504, 1.296, 3.544], [10.0, 5.554, 0.984], [1.961, 7.246, 1.886], [3.293, 4.408, 8.235], [4.834, 9.185, 2.368], [1.835, 0.564, 6.058], [1.024, 3.355, 5.81], [5.733, 7.099, 4.736], [6.847, 6.317, 7.608]], "O": [[7.861, 7.463, 1.558], [3.876, 3.931, 5.274], [0.203, 4.798, 3.522], [0.088, 7.7, 4.255], [2.056, 2.226, 0.009], [8.483, 4.163, 2.829], [4.259, 0.911, 0.952], [3.666, 2.061, 9.244], [6.324, 4.31, 5.679], [0.61, 7.426, 9.638], [5.876, 3.723, 3.123], [9.753, 2.093, 3.969], [1.894, 10.455, 0.632], [0.326, 9.051, 7.099], [7.103, 3.27, 0.331], [2.279, 10.264, 9.042], [8.674, 8.437, 6.723], [8.58, 8.07, 4.022], [7.395, 1.46, 2.395], [1.08, 2.016, 8.304], [6.434, 8.398, 9.805], [9.594, 10.653, 3.552], [4.909, 10.948, 9.523], [9.006, 5.794, 5.335], [4.277, 4.055, 0.126], [7.037, 10.056, 0.907], [10.271, 0.322, 6.264], [1.967, 9.518, 3.357], [9.004, 6.776, 9.708], [4.978, 6.289, 1.95], [4.389, 9.225, 5.363]], "Y": [[0.149, 11.084, 2.097], [10.073, 9.273, 5.255], [3.199, 10.869, 4.595], [8.686, 0.052, 10.784], [0.408, 9.357, 10.489], [2.891, 2.5, 6.988], [9.774, 6.347, 3.231], [4.46, 8.833, 8.949], [8.227, 3.342, 9.333], [10.28, 7.377, 7.882], [10.4, 3.394, 2.085], [8.484, 3.727, 5.087]]}}, "structure_relaxed_by_dft": {"cubic_cell_side_angstrom": 11.078, "positions_angstrom": {"Al": [[8.212, 0.757, 3.868], [8.4, 6.227, 0.376], [5.657, 8.889, 4.056], [1.721, 7.734, 3.667], [7.164, 3.202, 2.065], [4.059, 7.493, 5.746], [5.842, 4.264, 10.651], [7.178, 6.841, 9.236], [3.003, 3.609, 9.997]], "Hf": [[5.764, 0.05, 2.198], [3.181, 0.454, 10.349], [2.999, 8.922, 1.478], [0.161, 1.883, 10.214], [5.806, 7.753, 0.679], [0.048, 3.695, 7.594], [5.586, 2.389, 5.001], [8.352, 9.262, 2.31], [3.087, 5.759, 1.115], [1.946, 4.728, 4.486], [5.593, 1.57, 8.56], [2.318, 6.125, 8.529], [11.017, 5.546, 10.39], [4.867, 5.338, 3.781], [5.215, 4.928, 7.34], [7.523, 6.969, 5.815], [8.6, 1.209, 7.035], [0.777, 10.872, 7.657], [3.224, 2.313, 2.209], [0.469, 1.629, 4.915]], "N": [[1.945, 5.126, 10.54], [9.892, 9.592, 0.934], [9.216, 3.106, 7.157], [7.659, 1.292, 8.857], [6.693, 5.885, 10.765], [4.904, 1.541, 6.69], [3.021, 4.363, 2.728], [1.537, 1.623, 3.129], [10.443, 3.686, 9.675], [2.847, 6.611, 4.657], [10.157, 1.505, 0.804], [3.945, 7.028, 7.53], [10.531, 0.044, 9.346], [5.923, 3.675, 8.848], [0.542, 5.627, 7.617], [3.876, 7.902, 10.927], [6.915, 10.262, 3.731], [7.508, 1.626, 5.358], [4.513, 1.318, 3.529], [9.956, 5.51, 1.012], [1.942, 7.251, 1.892], [3.25, 4.386, 8.255], [4.875, 9.117, 2.338], [1.842, 0.542, 6.041], [1.066, 3.305, 5.788], [5.715, 7.083, 4.726], [6.866, 6.198, 7.603]], "O": [[7.824, 7.445, 1.527], [3.908, 4.02, 5.354], [0.176, 4.787, 3.573], [0.092, 7.739, 4.25], [2.036, 2.211, 0.001], [8.434, 4.169, 2.828], [4.206, 0.798, 0.971], [3.661, 2.047, 9.234], [6.351, 4.344, 5.584], [0.598, 7.36, 9.563], [5.805, 3.693, 3.067], [9.748, 2.085, 3.937], [1.842, 10.4, 0.582], [0.25, 9.019, 7.116], [7.09, 3.226, 0.317], [2.274, 10.211, 8.991], [8.578, 8.413, 6.717], [8.521, 8.037, 3.999], [7.378, 1.462, 2.405], [1.083, 1.979, 8.289], [6.418, 8.337, 9.788], [9.567, 10.623, 3.532], [4.906, 10.911, 9.499], [9.061, 5.813, 5.375], [4.232, 3.968, 0.193], [7.053, 10.104, 0.897], [10.247, 0.317, 6.232], [2.005, 9.52, 3.337], [8.986, 6.683, 9.691], [4.961, 6.246, 1.938], [4.406, 9.217, 5.378]], "Y": [[0.161, 11.034, 2.084], [9.99, 9.254, 5.252], [3.229, 10.865, 4.597], [8.639, 0.139, 10.756], [0.36, 9.301, 10.422], [2.895, 2.474, 6.99], [9.778, 6.365, 3.22], [4.458, 8.805, 8.919], [8.175, 3.517, 9.214], [10.22, 7.285, 7.793], [10.385, 3.367, 2.11], [8.544, 3.745, 5.056]]}}, "run_times": ["melt and quench on the learned potential PET-MAD-S 1.6 (with VASP's single points, to correct its pressure), 6 runs (97 to 104 atoms): 4,486 to 7,987 s each on 4 vCPUs (AMD EPYC, Intel Xeon).", "r²SCAN+rVV10 relaxation in VASP, 6 runs (97 to 104 atoms): 503 to 1,116 s each on 16 vCPUs (AMD EPYC, Intel Xeon).", "r²SCAN response to a field in VASP, 4 runs (97 to 104 atoms): 1,962 to 3,185 s each on 16 vCPUs (AMD EPYC).", "r²SCAN+rVV10 force constants in VASP, 4 runs (97 to 104 atoms): 568 to 952 s each on 16 vCPUs (AMD EPYC, Intel Xeon).", "r²SCAN+rVV10 elastic constants in VASP, 6 runs (97 to 104 atoms): 1,015 to 1,840 s each on 16 vCPUs (AMD EPYC).", "HSE06 levels in VASP, 4 runs (97 to 104 atoms): 354 to 418 s each on 16 vCPUs (AMD EPYC, Intel Xeon).", "r²SCAN optical spectrum in VASP, 4 runs (97 to 104 atoms): 708 to 1,013 s each on 16 vCPUs (AMD EPYC, Intel Xeon)."]}